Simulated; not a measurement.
{"formula": "Zr4RhCu3", "space_group": "R-3m", "property": "optical response and colour of a metal", "method": {"name": "r²SCAN", "program": "dft", "known_error": "In our tests on 21 metals, its reflectance near 633 nm missed the measured one by 4 percentage points in the median, but by 19 to 28 in copper, TiN and AuAl₂, and in an earlier test by 38 in VN."}, "notes": ["The spectrum is that of independent particles, without local fields or spin–orbit coupling. The free electrons' damping isn't calculated, but taken as 0.1 eV. The transitions between bands are smeared by 0.1 eV, and their lifetimes, which would smooth peaks and dips, are left out.", "A reflectance is a flat surface's at normal incidence, and the colour is that of its mirror reflection in daylight. They and ε are means over polarisations. The film is free-standing and has that mean ε, and the sunlight is AM1.5G. The sphere is far smaller than the wavelength, and a value for a range is a mean over photon energy. The dip is the lowest clear local minimum from 390 to 750 nm, and its place is only rough.", "r²SCAN puts the filled d bands of Cu too high, so any transitions from them begin too low, in a true metal by some tenths of an eV.", "The lowest plasmon is taken as the first energy at which ε₁ rises through zero with an ε₂ under 2, or under 5 if that zero is sharp. The strongest peak of energy loss can lie far higher. Over 8 eV ε₁ often grazes zero, so the plasmon can be many eV wide, and another zero could have counted. Its energy hasn't been tested against measurement."], "values": {"unscreened_plasma_energy_of_free_electrons_eV": 3.48, "least_unscreened_plasma_energy_over_polarisations_eV": 3.15, "polarisation_of_plasmon_and_onset": "across c", "lowest_plasmon_eV": 13.81, "interband_onset_eV": null, "reflectance_percent": {"450 nm": 41, "550 nm": 51, "633 nm": 58, "650 nm": 59}, "permittivity_at_633_nm": {"ε1": -5.9, "ε2": 14}, "dip_in_reflectance": {"wavelength_nm": 420, "reflectance_percent": 33}, "interband_ε2": {"0.5 eV": 107, "0.75 eV": 68, "1 eV": 46, "1.25 eV": 31, "1.5 eV": 20, "2 eV": 13, "3 eV": 8.2, "5 eV": 10}, "plasmonic_quality_−ε1/ε2_at_633_nm": 0.44, "colour_CIELAB": {"L*": 77, "a*": 2, "b*": 12, "C*": 13}, "sunlight_absorbed_by_an_opaque_piece_percent": 38, "daylight_through_a_10_nm_film_percent": 35, "width_of_hyperbolic_range_eV": 0.0, "absorption_of_a_small_sphere_in_water_um2_per_um3": {"400 to 700 nm": 22, "700 to 1350 nm": 4.9}, "mean_interband_ε2_from_800_to_2500_nm": 51}, "structure": {"cell": {"a": 4.608, "c": 22.686}, "sites": [["Zr", "6c", 0, 0, 0.1241], ["Zr", "6c", 0, 0, 0.3744], ["Rh", "3a", 0, 0, 0], ["Cu", "3b", 0, 0, 0.5], ["Cu", "6c", 0, 0, 0.2447]], "relaxed_in": "r²SCAN", "starting_structure": "a calculated one from the Alexandria database"}, "ground_state": {"method": "r²SCAN", "program": "dft", "energy_above_hull_meV_per_atom": 54, "magnetic_order": "none"}, "notes_on_the_results": {"notes": ["The free electrons' plasma energy is 3.48 eV (3.6 across c and 3.1 along c). The plasmon is given for light polarised across c, where the crystal conducts best. That polarisation's ε₁ first rises through zero at 2.74 eV, but with an ε₂ of 9.4 that is too damped to count as a plasmon. The lowest zero that is sharp, or has little loss, is the plasmon at 13.81 eV.", "Up to 8 eV, the mean ε₂ of the transitions between bands has a local peak of 13 at 4.2 eV. For light polarised across c, the ε₂ of the transitions between bands is already over 1 at 0.3 eV, the lowest energy that is looked at, so no onset is given. A clear window, in which it stays under 1 just above the plasmon, is looked for only where the plasmon lies under 5 eV.", "Between 0.5 and 5 eV, a small sphere of it in water absorbs with its most prominent peak at 2.84 eV, where its cross-section for each volume is 29 μm² per μm³ and ε is 0.76 + 8.2i. By 5 eV that cross-section has risen further, to 45. The sphere's plasmon needs ε₁ near −3.5 and a small ε₂."]}, "run_times": {"this_property": ["r²SCAN single point with independent-particle optics (8 atoms, 500 k-points, 129 bands, k·p interpolation between the k-points): 1.7 min on 4 vCPUs (AMD EPYC)."]}}